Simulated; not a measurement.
{"formula": "BaCa2YPt", "space_group": "P4/mmm", "property": "plasma frequency and Fermi velocity", "method": {"name": "r²SCAN", "program": "The DFT code and BoltzTraP2 26.3.1", "known_error": "In our tests on 28 metals, its plasma frequencies missed the measured ones by 13% in the median and were mostly too high, most of all in the magnets Fe and FeSn, at 1.7 and 2.6 times the measured."}, "notes": ["BoltzTraP2 interpolated the bands from 273 irreducible k-points. The sums over the Fermi surface are at 300 K, without spin–orbit coupling. The plasma frequency is Drude's, unscreened. All electrons are taken to have one mean free path λ, which isn't calculated. Correlations that make electrons heavier are left out.", "These are the figures of the magnetic order that is given, and can change much with that order."], "caution": "The crystal's structure or ground state is in some doubt; see the notes after the results.", "structure": {"cell": {"a": 5.826, "c": 5.47}, "sites": [["Ba", "1a", 0, 0, 0], ["Ca", "2e", 0, 0.5, 0.5], ["Y", "1c", 0.5, 0.5, 0], ["Pt", "1d", 0.5, 0.5, 0.5]], "relaxed_in": "r²SCAN", "starting_structure": "a calculated one from the Alexandria database"}, "values": {"plasma_frequency_eV": 2.4, "rms_fermi_velocity_1e5_m_per_s": 3.42, "resistivity_times_mean_free_path_1e-16_ohm_m2": 30.5, "lowest_plasma_frequency_eV": 2.27, "highest_plasma_frequency_eV": 2.64, "resistivity_times_mean_free_path_along_best_axis_1e-16_ohm_m2": 25.8, "resistivity_times_mean_free_path_along_worst_axis_1e-16_ohm_m2": 33.5, "spin_polarisation_of_current_percent": 8}, "ground_state": {"method": "r²SCAN", "program": "dft", "energy_above_hull_meV_per_atom": 78, "magnetic_order": "ferromagnetic"}, "notes_on_the_results": {"notes": ["The plasma frequency is 2.27 eV in the ab plane and 2.64 along c, with a root mean square of 2.40.", "The resistivity times λ is 33.5 × 10⁻¹⁶ Ω m² in the ab plane and 25.8 along c, with a harmonic mean of 30.5.", "The mean plasma frequency is 1.76 eV for the majority spin and 1.63 eV for the minority spin, which add in squares. In these sums the two spins have 0.40 and 0.30 states per eV and atom, with root-mean-square velocities of 3.30 and 3.57 × 10⁵ m/s. With one relaxation time, the current's spin polarisation is 8%, in favour of the majority spin.", "The remaining notes are on the crystal's structure and ground state.", "DFT often gives a metal weak moments that the real one lacks, so this one's may not be real."]}, "run_times": {"this_property": ["r²SCAN single point with band energies (5 atoms, 490 k-points, bands at 54 k-points, spin-polarised): 52 s on 4 vCPUs (Intel Xeon).", "r²SCAN single point with band energies, 4 runs (5 atoms, 490 k-points, spin-polarised): from 10 s (bands at 120 k-points) to 33 s (bands at 320 k-points) on 16 vCPUs, summing to 93 s.", "BoltzTraP2, band interpolation and Boltzmann transport, 3 runs (5 atoms, 8 bands): from 3 s (54 irreducible k-points) to 3 s (273 irreducible k-points) on 4 vCPUs (AMD EPYC), summing to 9 s.", "Together these used 29 vCPU-minutes."]}}